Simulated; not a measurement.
{"formula": "Ba3Sn2P4", "space_group": "P2_1/c", "property": "surface energy and band edges", "of": {"face": "(1 0 -1)", "termination": "Sn, with P at 0.61 Å beneath it as cut"}, "method": {"name": "r²SCAN+rVV10 on a slab, with HSE06 for the band edges that are marked so", "program": "dft", "known_error": "In our tests on ten faces, ionisation energies were on average 0.4 eV off in HSE06 and 0.8 in r²SCAN, and up to 1.1 and 1.7 too low (MgO), and seven faces' affinities 0.3 and 0.4 eV off on average, and up to 0.9 and 1.2; the surface energy is untested."}, "notes": ["The cut breaks 7.1 Ba–P (3.23 to 3.46 Å) and 2.4 Sn–P (2.58 to 2.61 Å) bonds per nm², for the two new faces together.", "The slab is bare and stoichiometric. A learned potential (PET-OMat) chose its cut and starting positions, from which r²SCAN+rVV10 relaxed it, with its middle held. A reconstruction may have been missed.", "The values leave out spin–orbit coupling."], "caution": "The crystal's structure or ground state is in some doubt; see the notes after the results.", "values": {"surface_energy_J_per_m2": 0.56, "ionisation_energy_eV": 3.87, "electron_affinity_eV": 2.79, "ionisation_energy_hse06_eV": 4.01, "electron_affinity_hse06_eV": 2.55, "gap_at_face_eV": 1.08, "tensile_surface_stress_averaged_over_directions_N_per_m": 0.2, "outer_atoms_move_out_from_slab_middle_A": {"Sn": -0.72}}, "structure": {"cell": {"a": 7.915, "b": 19.515, "c": 7.745, "beta": 112.54}, "sites": [["Ba", "4e", 0.2082, 0.1823, 0.0068], ["Ba", "4e", 0.2604, 0.0664, 0.5129], ["Ba", "4e", 0.2633, 0.5597, 0.5092], ["Sn", "4e", 0.2098, 0.6217, 0.0214], ["Sn", "4e", 0.3158, 0.7421, 0.8919], ["P", "4e", 0.0014, 0.553, 0.7528], ["P", "4e", 0.0425, 0.682, 0.2125], ["P", "4e", 0.4933, 0.5647, 0.243], ["P", "4e", 0.4905, 0.2028, 0.7919]], "relaxed_in": "r²SCAN+rVV10", "starting_structure": "a calculated one from the Materials Project", "slab": {"atoms": 108, "thickness_A": 19.5, "surface_cell": {"a": 8.7, "b": 19.52, "gamma": 90.0}}}, "ground_state": {"method": "r²SCAN+rVV10", "program": "dft", "energy_above_hull_meV_per_atom": 0, "magnetic_order": "none"}, "notes_on_the_results": {"notes": ["The remaining notes are on the crystal's structure and ground state.", "At its size, the gap in r²SCAN+rVV10 is typically 20 to 40% too narrow, by our tests, and can be under half the real one."]}, "run_times": {"this_property": ["The learned potential PET-OMat, first guess at the structure, which DFT may not use (36 atoms): 8 s on 4 vCPUs (AMD EPYC).", "The learned potential PET-OMat, screening and relaxations of candidate slabs, 4 runs: from 72 s (at most 128 atoms, 1 face) to 7.6 min (at most 128 atoms, 13 faces) on 16 vCPUs (AMD EPYC), summing to 16 min.", "r²SCAN+rVV10 relaxation in a fixed cell, 5 runs (cell with vacuum): from 31 s (36 atoms, 9 k-points, 5 steps) to 3.0 min (108 atoms, 6 k-points, 7 steps) on 16 vCPUs (AMD EPYC), summing to 6.6 min.", "r²SCAN+rVV10 single point, 13 runs: from 14 s (36 atoms, 18 k-points) to 4.3 min (72 atoms, 49 k-points, cell with vacuum) on 16 vCPUs (AMD EPYC), summing to 14 min.", "r²SCAN+rVV10 single point with band energies, 4 runs: from 11 s (36 atoms, 10 k-points, bands at 1 k-point) to 4.0 min (108 atoms, 8 k-points, bands at 10 k-points, cell with vacuum) on 16 vCPUs (AMD EPYC), summing to 8.2 min.", "HSE06 single point with band energies (36 atoms, 6 k-points, bands at 3 k-points): 39 s on 32 vCPUs (AMD EPYC).", "HSE06 single point, 2 runs (72 atoms, cell with vacuum): 2.6 min (2 k-points) and 4.8 min (3 k-points) on 16 vCPUs (AMD EPYC).", "Together these used 14 vCPU-hours.", "These runs were for 4 cuts of its faces together."]}}